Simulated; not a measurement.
{"formula": "LaMnCuGe2", "space_group": "I-4m2", "property": "surface energy and work function", "of": {"face": "(1 0 1)", "terminations": ["half a plane of La, with Mn at 0.98 Å beneath it as cut", "half a plane of La, with Cu at 0.98 Å beneath it as cut"]}, "method": {"name": "r²SCAN on a slab", "program": "dft", "known_error": "In our r²SCAN tests on four faces of Fe and Ni, work functions were 0.25 to 1.0 eV too low, and Fe's mean surface energy matched measurement; other magnets' are untested."}, "notes": ["The slab was started in the crystal's magnetic order, and no other was tried at the face.", "The surface stress is rough: in our test on one face of a metal, it went from 0.8 to 1.9 N/m with the mesh and the thickness.", "The moments are sizes, for each element's outermost atoms, however deep those lie. Each is within a sphere whose radius is about 0.4 of its atom's shortest bond, so a change in that bond at the face changes the value by that alone.", "The cut leaves half of one plane on each side, and a face that ends in a whole plane can have very different values.", "The cut breaks 16.6 La–Ge (3.26 Å), 8.3 La–Cu (3.39 Å), 8.3 La–Mn (3.39 Å), 8.3 Mn–Cu (2.99 Å), 4.1 Cu–Ge (2.51 Å) and 4.1 Mn–Ge (2.51 Å) bonds per nm², for the two new faces together.", "The slab's two sides differ, so its energy and stress are their means, and any pair of numbers is in the order of the terminations.", "The slab is bare and stoichiometric. A learned potential (PET-OMat) chose its cut and starting positions, from which r²SCAN relaxed it, with its middle held. A reconstruction may have been missed, and no other thickness was tried.", "The remaining notes are on the crystal's structure and ground state.", "r²SCAN can give a metal moments that are too large, or that the real one lacks, and can choose the wrong order."], "values": {"mean_surface_energy_J_per_m2": 1.39, "work_function_eV": [2.93, 2.86], "mean_tensile_surface_stress_averaged_over_directions_N_per_m": 0.8, "outer_atoms_move_out_from_slab_middle_A": [{"La": -0.2}, {"La": -0.27}], "moment_within_spheres_of_topmost_atoms_μB": [{"Mn": 3.84}, {"Mn": 3.73}], "their_moment_within_spheres_in_the_crystal_μB": [{"Mn": 3.72}, {"Mn": 3.72}]}, "structure": {"cell": {"a": 4.232, "c": 10.58}, "sites": [["La", "2a", 0, 0, 0], ["Mn", "2c", 0, 0.5, 0.25], ["Cu", "2d", 0, 0.5, 0.75], ["Ge", "4e", 0, 0, 0.378]], "relaxed_in": "r²SCAN", "starting_structure": "a calculated one from the Materials Project", "slab": {"atoms": 30, "thickness_A": 11.8, "surface_cell": {"a": 4.23, "b": 11.39, "gamma": 90.0}}}, "ground_state": {"method": "r²SCAN", "program": "dft", "energy_above_hull_meV_per_atom": 20, "magnetic_order": "ferromagnetic"}, "notes_on_the_results": {"notes": ["Another cut of this face gives 1.36 J/m², as the mean of its two sides."]}, "run_times": {"this_property": ["The learned potential PET-OMat, first guess at the structure, which DFT may not use (5 atoms): 10 s on 4 vCPUs (AMD EPYC).", "The learned potential PET-OMat, screening and relaxations of candidate slabs, 3 runs (at most 96 atoms): from 26 s (1 face) to 2.9 min (13 faces) on 16 vCPUs (AMD EPYC), summing to 4.0 min.", "r²SCAN relaxation in a fixed cell, 6 runs (spin-polarised, cell with vacuum): from 37 s (10 atoms, 81 k-points, 4 steps) to 8.3 min (30 atoms, 36 k-points, 6 steps) on 16 vCPUs, summing to 14 min.", "r²SCAN single point, 12 runs (spin-polarised): from 18 s (5 atoms, 13×13×13 k-mesh) to 2.7 min (15 atoms, 169 k-points, cell with vacuum) on 16 vCPUs, summing to 19 min.", "Together these used 9.9 vCPU-hours.", "These runs were for 6 cuts of its faces together."]}}